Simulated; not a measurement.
{"formula": "Ba7PtAg4", "space_group": "Cm", "property": "orbital make-up of the electronic states", "method": {"name": "r²SCAN, with Löwdin's projections of the states", "program": "our DFT code", "known_error": "In our tests on 61 crystals, our DFT code and VASP agreed within 0.05 eV on a centre and 1 point on a share nine times in ten, but another choice of orbitals often changes a share by 10 to 60% of itself, and typically moves a centre by 0.1 eV, or by 0.3 for an early metal's d and 0.7 for a metal's p."}, "notes": ["Our DFT code projects the states on free atoms' orbitals, made orthogonal by Löwdin's method, and our own script averages over energy, so counts and shares are approximate.", "A shell's centre is the mean energy of the middle 80% of its filled states, over all its element's atoms, and its marks are the means around their 10% and 90% points. Its count includes its share of the bonds, so a formally empty shell has one too.", "Energies are from the Fermi level, and states are counted down to −12 eV, or −17 for Ba 5p. A shell may have gaps between its marks, so its centre is a mean and needn't be a level. Weight in a distant band can pull a mark far out, and the centre too.", "Densities of states are of both spins, and are converged to about 5%, except beside narrow peaks and in dips. Those at the Fermi level are averaged over about 0.1 eV, so beside a steep edge they take in its tail.", "The rest of the states lies in shells that aren't named, such as most elements' outer s, or in no orbital, as between the atoms. Most metals' empty p shells aren't projected on, so their neighbours' counts and shares take in part of that weight.", "The empty d shell of Ba is projected on for the shares, and not for the counts.", "The d shell of Ba is wide enough to take in part of the neighbours' states, so its weight at the Fermi level can be too high.", "These states are calculated without spin–orbit coupling, which would split Ba 5p and Pt 5d."], "values": {"filled_shells": {"Ba 5p": {"electrons_per_atom": 6.0, "centre_eV": -14.45, "lower_mark_eV": -14.7, "upper_mark_eV": -14.2}, "Pt 5d": {"electrons_per_atom": 9.5, "centre_eV": -2.97, "lower_mark_eV": -3.2, "upper_mark_eV": -2.7}, "Ag 4d": {"electrons_per_atom": 9.9, "centre_eV": -5.0, "lower_mark_eV": -5.2, "upper_mark_eV": -4.8}}, "states_at_the_fermi_level_per_eV_per_atom": 0.67, "mean_states_per_eV_per_atom_in_ranges_from_the_fermi_level": {"−1.5 to 0 eV": 0.44, "−0.3 to 0 eV": 0.67, "0 to 0.3 eV": 0.75, "0 to 1.5 eV": 1.31}, "shares_at_the_fermi_level_percent": {"Ba 5d": 63, "Ag 4d": 1, "the rest": 35}, "states_at_the_fermi_level_per_eV_per_atom_of_its_element": {"Ba 5d": 0.73, "Pt 5d": 0.038, "Ag 4d": 0.015}}, "structure": {"cell": {"a": 15.682, "b": 4.652, "c": 14.382, "beta": 106.09}, "sites": [["Ba", "2a", 0, 0, 0], ["Ba", "2a", 0.0661, 0, 0.5572], ["Ba", "2a", 0.2797, 0, 0.4057], ["Ba", "2a", 0.3774, 0, 0.7251], ["Ba", "2a", 0.5334, 0, 0.2635], ["Ba", "2a", 0.6892, 0, 0.8262], ["Ba", "2a", 0.7533, 0, 0.1364], ["Pt", "2a", 0.142, 0, 0.2006], ["Ag", "2a", 0.0335, 0, 0.778], ["Ag", "2a", 0.3329, 0, 0.9735], ["Ag", "2a", 0.7305, 0, 0.5812], ["Ag", "2a", 0.9118, 0, 0.347]], "relaxed_in": "r²SCAN", "starting_structure": "a calculated one from the Alexandria database"}, "ground_state": {"method": "r²SCAN", "program": "our DFT code", "energy_above_hull_meV_per_atom": 70, "magnetic_order": "none"}, "notes_on_the_results": {"notes": ["Within 1.5 eV of the Fermi level the density of states, per eV and atom and averaged over about 0.1 eV, is highest (1.66) at +1.15 eV. Unaveraged, it is under 0.002, as in a gap or a very light band, from about −2.17 to −1.37 eV."]}, "run_times": {"this_property": ["Our DFT code, r²SCAN single point with density of states, 2 runs (12 atoms, 192 k-points, 1,125-point k-mesh for the density of states): 3.1 to 3.5 min each on 16 vCPUs (AMD EPYC).", "Of these, the runs added for the analysis of the shells (methods run: r²SCAN) used 50 vCPU-minutes.", "Of these, the runs added for the analysis of the Fermi level (methods run: r²SCAN) used 57 vCPU-minutes.", "A calculation may also rest on runs that weren't added for it."]}}